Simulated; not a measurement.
{"formula": "PtAl2", "space_group": "Pnma", "property": "orbital make-up of the electronic states", "method": {"name": "r²SCAN, with Löwdin's projections of the states", "program": "our DFT code", "known_error": "In our tests on 61 crystals, our DFT code and VASP agreed within 0.05 eV on a centre and 1 point on a share nine times in ten, but another choice of orbitals often changes a share by 10 to 60% of itself, and typically moves a centre by 0.1 eV, or by 0.3 for an early metal's d and 0.7 for a metal's p."}, "notes": ["Our DFT code projects the states on free atoms' orbitals, made orthogonal by Löwdin's method, and our own script averages over energy, so counts and shares are approximate.", "A shell's centre is the mean energy of the middle 80% of its filled states, over all its element's atoms, and its marks are the means around their 10% and 90% points. Its count includes its share of the bonds, so a formally empty shell has one too.", "Energies are from the Fermi level, and states are counted down to −12 eV, or −17 for Al 3p. A shell may have gaps between its marks, so its centre is a mean and needn't be a level. Weight in a distant band can pull a mark far out, and the centre too.", "Densities of states are of both spins, and are converged to about 5%, except beside narrow peaks and in dips. Those at the Fermi level are averaged over about 0.1 eV, so beside a steep edge they take in its tail.", "The rest of the states lies in shells that aren't named, such as most elements' outer s, or in no orbital, as between the atoms. Most metals' empty p shells aren't projected on, so their neighbours' counts and shares take in part of that weight.", "These states are calculated without spin–orbit coupling, which would split Pt 5d."], "values": {"filled_shells": {"Pt 5d": {"electrons_per_atom": 9.0, "centre_eV": -4.89, "lower_mark_eV": -6.6, "upper_mark_eV": -3.1}, "Al 3p": {"electrons_per_atom": 2.1, "centre_eV": -4.8, "lower_mark_eV": -9.1, "upper_mark_eV": -1.1}}, "states_at_the_fermi_level_per_eV_per_atom": 0.27, "mean_states_per_eV_per_atom_in_ranges_from_the_fermi_level": {"−1.5 to 0 eV": 0.24, "−0.3 to 0 eV": 0.26, "0 to 0.3 eV": 0.28, "0 to 1.5 eV": 0.27}, "shares_at_the_fermi_level_percent": {"Al 3p": 50, "Pt 5d": 21, "the rest": 29}, "states_at_the_fermi_level_per_eV_per_atom_of_its_element": {"Pt 5d": 0.17, "Al 3p": 0.2}}, "structure": {"cell": {"a": 5.895, "b": 3.958, "c": 7.938}, "sites": [["Pt", "4c", 0.2471, 0.25, 0.1482], ["Al", "4c", 0.3454, 0.25, 0.4589], ["Al", "4c", 0.4433, 0.25, 0.8382]], "relaxed_in": "r²SCAN", "starting_structure": "a calculated one from the Open Quantum Materials Database"}, "ground_state": {"method": "r²SCAN", "program": "our DFT code", "energy_above_hull_meV_per_atom": 102, "magnetic_order": "none"}, "notes_on_the_results": {"notes": ["Within 1.5 eV of the Fermi level the density of states, per eV and atom and averaged over about 0.1 eV, is highest (0.31) at the lower end of that range. Within 1.5 eV of the Fermi level it is lowest (0.21) at −0.65 eV.", "The remaining notes are on the crystal's structure and ground state.", "The crystal lies 102 meV per atom above another structure of this formula, a measured one (COD 9009032) in space group Fm-3m."]}, "run_times": {"this_property": ["Our DFT code, r²SCAN single point with density of states (12 atoms, 270 k-points, 1,683-point k-mesh for the density of states): 27 s on 16 vCPUs (Intel Xeon)."]}}